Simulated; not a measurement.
{"formula": "SrPt2", "space_group": "Fd-3m", "property": "surface energy and work function", "of": {"face": "(1 1 0)", "terminations": ["Pt, with SrPt at 1.38 Å beneath it as cut", "SrPt, with Pt at 1.38 Å beneath it as cut"]}, "method": {"name": "r²SCAN on a slab", "program": "dft", "known_error": "In our r²SCAN tests, work functions were 0.2 eV too low on average and up to 0.7 (37 faces of 16 crystals), and five elements' mean surface energies within 21% of measurement; compounds' are untested."}, "notes": ["The surface stress is rough: in our test on one face of a metal, it went from 0.8 to 1.9 N/m with the mesh and the thickness.", "The cut breaks 32.4 Sr–Pt (3.24 Å), 13.9 Pt–Pt (2.77 Å) and 4.6 Sr–Sr (3.39 Å) bonds per nm², for the two new faces together.", "The slab's two sides differ, so its energy and stress are their means, and any pair of numbers is in the order of the terminations.", "The slab is bare and stoichiometric. A learned potential (PET-OMat) chose its cut and starting positions, from which r²SCAN relaxed it, with its middle held. A reconstruction may have been missed, and no other thickness was tried.", "The values leave out spin–orbit coupling."], "values": {"mean_surface_energy_J_per_m2": 1.39, "work_function_eV": [4.26, 2.77], "mean_tensile_surface_stress_averaged_over_directions_N_per_m": 0.5, "outer_atoms_move_out_from_slab_middle_A": [{"Pt": -0.24}, {"Sr": 0.11, "Pt": -0.29}]}, "structure": {"origin_choice": 2, "cell": {"a": 7.821}, "sites": [["Sr", "8a", 0.125, 0.125, 0.125], ["Pt", "16d", 0.5, 0.5, 0.5]], "relaxed_in": "r²SCAN", "starting_structure": "a calculated one from the Materials Project", "slab": {"atoms": 30, "thickness_A": 13.8, "surface_cell": {"a": 5.53, "b": 7.82, "gamma": 90.0}}}, "ground_state": {"method": "r²SCAN", "program": "dft", "energy_above_hull_meV_per_atom": 0, "magnetic_order": "none"}, "notes_on_the_results": {"notes": ["Another cut of this face gives 1.3 J/m²."]}, "run_times": {"this_property": ["The learned potential PET-OMat, first guess at the structure, which DFT may not use (6 atoms): 7 s on 4 vCPUs (Intel Xeon).", "The learned potential PET-OMat, screening and relaxations of candidate slabs, 3 runs (at most 112 atoms): from 34 s (1 face) to 84 s (7 faces) on 16 vCPUs (AMD EPYC), summing to 2.5 min.", "r²SCAN relaxation in a fixed cell, 2 runs (cell with vacuum, 4 steps): 36 s (18 atoms, 49 k-points) and 2.4 min (48 atoms, 25 k-points) on 4 vCPUs.", "r²SCAN relaxation in a fixed cell, 5 runs (cell with vacuum): from 32 s (24 atoms, 49 k-points, 4 steps) to 90 s (48 atoms, 28 k-points, 4 steps) on 16 vCPUs (AMD EPYC), summing to 4.9 min.", "r²SCAN single point, 6 runs: from 36 s (6 atoms, 1,500 k-points) to 2.6 min (12 atoms, 900 k-points) on 4 vCPUs, summing to 7.5 min.", "r²SCAN single point (36 atoms, 60 k-points, cell with vacuum): 4 s on one H100 GPU.", "r²SCAN single point, 6 runs: from 35 s (24 atoms, 100 k-points, cell with vacuum) to 2.0 min (48 atoms, 50 k-points, cell with vacuum) on 16 vCPUs (AMD EPYC), summing to 7.1 min.", "Together these used 4.6 vCPU-hours and 4 s of an H100.", "These runs were for 7 cuts of its faces together."]}}